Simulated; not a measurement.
{"formula": "RhSeF", "space_group": "P3m1", "property": "infrared spectrum", "method": {"name": "r²SCAN+rVV10, from the harmonic vibrations at Γ and the Born charges, with the response to a field in r²SCAN", "program": "dft", "known_error": "In our tests of r²SCAN on 200 measured infrared and Raman lines of 41 crystals, half of the frequencies were within 1.6% and nine in ten within 7%, soft ones worst, but no intensity was compared with a measurement."}, "notes": ["By symmetry, the optical modes are 2A1 + 2E, seen in both Raman and infrared spectra.", "Only a few kinds of bond are examined in naming a mode's motion, so it may also stretch others.", "The lines are at their harmonic, transverse frequencies. Stability away from Γ wasn't calculated. Intensities are areas, averaged over directions and for a mole of the formula as it's written. A relative one has the largest as 100. Brackets give the direction of the field that is absorbed. Only the main shares of the kinetic energy are given."], "caution": "The crystal's structure or ground state is in some doubt; see the notes after the results.", "structure": {"cell": {"a": 3.394, "c": 4.834}, "sites": [["Rh", "1a", 0, 0, 0], ["Se", "1b", "1/3", "2/3", 0.2677], ["F", "1c", "2/3", "1/3", 0.7602]], "relaxed_in": "r²SCAN+rVV10", "starting_structure": "a calculated one from the Open Quantum Materials Database"}, "values": {"infrared_active_lines": 4, "strongest_line_cm-1": 213, "its_intensity_km_per_mol": 704, "total_intensity_km_per_mol": 845, "highest_polar_longitudinal_frequency_cm-1": 365, "lines": [{"frequency_cm-1": 213, "symmetry": "E (⊥ c)", "relative_intensity": 100, "raman_active": true, "kinetic_energy": "F 77%, Se 23%", "motion": "stretches Rh–F"}, {"frequency_cm-1": 277, "symmetry": "A1 (∥ c)", "relative_intensity": 13, "raman_active": true, "kinetic_energy": "F 67%, Se 31%"}, {"frequency_cm-1": 289, "symmetry": "E (⊥ c)", "relative_intensity": 3, "raman_active": true, "kinetic_energy": "Rh 49%, Se 37%", "motion": "stretches Rh–Se"}, {"frequency_cm-1": 352, "symmetry": "A1 (∥ c)", "relative_intensity": 4, "raman_active": true, "kinetic_energy": "Rh 47%, Se 29%, F 24%", "motion": "stretches Rh–Se"}]}, "ground_state": {"method": "r²SCAN+rVV10", "program": "dft", "energy_above_hull_meV_per_atom": 0, "magnetic_order": "none"}, "notes_on_the_results": {"notes": ["The Born charges, as means over directions and each element's atoms, are 0.56 for Rh, 1.57 for Se and −2.13 for F. A line's dipole needn't follow from the mean Born charges, since their principal values run from 0.76 to 1.97 for Se and from −2.47 to −1.44 for F.", "The remaining notes are on the crystal's structure and ground state.", "In our tests on compounds of Rh, Ir, Pd, Pt or Au with oxygen or a halogen, so narrow a gap in r²SCAN+rVV10 was typically 45 to 65% narrower than HSE06's, which may itself be too wide."]}, "run_times": {"this_property": ["r²SCAN+rVV10 finite-difference Γ-point phonons with their ground state (3 atoms, 384 k-points): 22 s on 4 vCPUs (AMD EPYC).", "r²SCAN DFPT permittivity and Born charges with their ground state (3 atoms, 384 k-points, further k-points of its own for the field's response): 13 s on 4 vCPUs (AMD EPYC).", "Together these used 2.3 vCPU-minutes."]}}